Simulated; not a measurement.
{"material": "HfGa₂ on Ge(001)", "family": "metallic compounds on silicon and germanium", "design": {"semiconductor": "Ge", "face": "(001)", "contact": "HfGa2"}, "name": "HfGa₂ on Ge(001)", "semiconductor": "Ge", "semiconductor_face": "(001)", "contact": "HfGa2", "contact_structure": "relaxed from COD 1522868", "contact_space_group": "I4_1/amd", "spin": "none, so any magnetic order is left out", "terminating_element": null, "segregated_element": null, "method": "Periodic cells of alternating semiconductor and contact, each with two interfaces and its own orientation of the contact, which takes the strain. The learned potential PET-MAD chose each cell's endings and arrangement. Our DFT code then relaxed all but the semiconductor's middle in r²SCAN (PAW, 480 eV). A barrier joins r²SCAN's Fermi level to the bulk's HSE06 band edges through the electrostatic potential in that middle, with spin–orbit coupling in the valence edge. It and the interface energy are means of the cell's two interfaces. The interface energy is against the bulk semiconductor and the strained contact, whose strain energy is the learned potential's, at the chemical potentials given, and against the pure element for any added atoms. A relaxation has settled once its forces are under 0.12 eV/Å and the next step promises under 0.03 eV, or once they are under 0.35 eV/Å and two steps have gained under 0.03 eV.", "check_against_measurements": {"summary": "This method failed its comparison with measurements on such contacts. Against published barriers of 12 compound contacts on Si and Ge, half of them sputtered nitrides and most with one reading, it was 0.30 eV off (root mean square). The difference between two contacts was 0.36 eV off, which is worse than the 0.26 eV of predicting none, and had the right sign in only 7 of 18 pairs that differ by 0.2 eV or more. Three of the nitrides, including the worst miss, had an amorphous layer at the interface, which the calculation lacks, but it fails without them too. SiGe and interface energies are unchecked. So these values are this method's, and aren't known to be a real contact's.", "properties": {}}, "known_limit": "In the comparison with measurements, six of the seven contacts on Ge whose electron barriers were calculated under 0.35 eV measure 0.49 to 0.60 eV. So a low calculated electron barrier on Ge, or a high one for holes, is probably not a real contact's.", "notes": ["every interface is clean and at 0 K; the search lets the outer 3 to 4 Å of each crystal mix, which for a reactive metal can take up most or all of the contact, as that may be only 11 Å thick", "the search is short and can miss the lowest arrangement, and the barriers have no image lowering or band bending", "the k-mesh is shifted to leave out the zone's centre, so states at a band's very edge aren't sampled; a negative barrier means that the Fermi level lies in the band, and its size is rough", "VASP supplied the band edges' small steps from the k-mesh to the true extrema, and the spin–orbit shift"], "caution": "Some of these results are doubtful; see the notes after them.", "electron_barrier_eV": 0.32, "hole_barrier_eV": 0.33, "hse06_band_gap_eV": 0.65, "interface_energy_J_per_m2": 0.74, "values_are": "means over the cells", "cells_without_a_result": 0, "barrier_standard_error_eV": 0.11, "barrier_standard_error_is": "from these cells' scatter", "chemical_potentials_against_the_elements_eV": {"Ge": 0.0, "Hf": -0.75, "Ga": -0.38}, "cells": [{"contact_face": "(001)", "contact_strains_percent": [-0.4, -0.4], "area_angstrom2": 64.4, "formula": "Ga58Ge64Hf32", "electron_barrier_eV": 0.21, "hole_barrier_eV": 0.44, "interface_energy_J_per_m2": 0.69, "k_mesh": [4, 4, 1], "largest_force_eV_per_angstrom": 0.107, "relaxation_settled": true, "thickest_mixed_layer_angstrom": 0.0, "contact_atoms": 90, "contact_atoms_over_3.6_angstrom_from_the_semiconductors": 68, "structure_from_the_learned_potential": {"lattice_angstrom": [[8.027, 0.0, 0.0], [0.0, 8.027, 0.0], [1.99, -0.009, 46.633]], "species": ["Ga", "Ga", "Ga", "Ga", "Ga", "Ga", "Ga", "Ga", "Ga", "Hf", "Hf", "Hf", "Hf", "Ge", "Ge", "Ge", "Ge", "Ge", "Ge", "Ge", "Ge", "Ge", "Ge", "Ge", "Ge", "Ge", "Ge", "Ge", "Ge", "Ge", "Ge", "Ge", "Ge", "Ge", "Ge", "Ge", "Ge", "Ge", "Ge", "Ge", "Ge", "Ge", "Ge", "Ge", "Ge", "Ge", "Ge", "Ge", "Ge", "Ge", "Ge", "Ge", "Ge", "Ge", "Ge", "Ge", "Ge", "Ge", "Ge", "Ge", "Ge", "Ge", "Ge", "Ge", "Ge", "Ge", "Ge", "Ge", "Ge", "Ge", "Ge", "Ge", "Ge", "Ge", "Ge", "Ge", "Ge", "Hf", "Hf", "Hf", "Hf", "Ga", "Ga", "Ga", "Ga", "Ga", "Ga", "Ga", "Ga", "Ga", "Hf", "Hf", "Hf", "Hf", "Ga", "Ga", "Ga", "Ga", "Ga", "Ga", "Ga", "Ga", "Hf", "Hf", "Hf", "Hf", "Ga", "Ga", "Ga", "Ga", "Ga", "Ga", "Ga", "Ga", "Hf", "Hf", "Hf", "Hf", "Ga", "Ga", "Ga", "Ga", "Ga", "Ga", "Ga", "Ga", "Hf", "Hf", "Hf", "Hf", "Ga", "Ga", "Ga", "Ga", "Ga", "Ga", "Ga", "Ga", "Hf", "Hf", "Hf", "Hf", "Ga", "Ga", "Ga", "Ga", "Ga", "Ga", "Ga", "Ga", "Hf", "Hf", "Hf", "Hf"], "cartesian_positions_angstrom": [[8.034, 4.038, -13.852], [8.034, 8.021, -13.85], [2.001, 2.014, -13.75], [6.046, 2.014, -13.748], [2.075, 6.028, -13.622], [5.971, 6.03, -13.623], [4.023, 4.164, -13.493], [4.023, 7.895, -13.492], [4.022, 2.018, -11.877], [6.225, 3.973, -11.711], [1.819, 3.969, -11.714], [1.82, 0.06, -11.712], [6.224, 0.059, -11.709], [8.036, 6.03, -11.551], [8.034, 2.016, -11.475], [5.226, 6.024, -10.054], [2.787, 6.026, -10.033], [5.306, 2.01, -9.673], [2.734, 2.009, -9.673], [5.993, 7.927, -8.562], [2.047, 4.112, -8.553], [2.047, 7.934, -8.55], [5.993, 4.12, -8.563], [8.029, 8.013, -7.17], [8.029, 4.031, -7.173], [4.023, 4.052, -7.06], [4.024, 8.002, -7.059], [4.015, 6.026, -5.642], [4.016, 2.013, -5.678], [0.002, 6.02, -5.701], [0.001, 2.009, -5.722], [6.02, 2.007, -4.257], [6.02, 6.02, -4.257], [2.007, 2.007, -4.257], [2.007, 6.02, -4.257], [6.02, 4.013, -2.838], [6.02, 8.027, -2.838], [2.007, 4.013, -2.838], [2.007, 8.027, -2.838], [0.0, 0.0, -1.419], [0.0, 4.013, -1.419], [4.013, 0.0, -1.419], [4.013, 4.013, -1.419], [0.0, 2.007, 0.0], [0.0, 6.02, 0.0], [4.013, 2.007, 0.0], [4.013, 6.02, 0.0], [2.007, 6.02, 1.419], [2.007, 2.007, 1.419], [6.02, 6.02, 1.419], [6.02, 2.007, 1.419], [2.007, 8.027, 2.838], [2.007, 4.013, 2.838], [6.02, 8.027, 2.838], [6.02, 4.013, 2.838], [4.013, 4.013, 4.257], [4.013, 0.0, 4.257], [8.027, 4.013, 4.257], [8.027, 0.0, 4.257], [4.01, 6.021, 5.698], [4.01, 2.006, 5.637], [8.025, 6.021, 5.723], [8.023, 2.005, 5.677], [5.981, 2.0, 7.054], [2.036, 1.999, 7.053], [2.022, 6.017, 7.168], [5.998, 6.017, 7.167], [2.097, 3.972, 8.544], [5.913, 3.973, 8.545], [5.91, 0.029, 8.555], [2.099, 0.03, 8.556], [8.016, 0.728, 9.664], [8.018, 3.297, 9.668], [4.005, 3.238, 10.031], [4.005, 0.797, 10.039], [8.017, 6.022, 11.467], [4.003, 6.023, 11.532], [1.937, 7.843, 11.699], [6.068, 7.841, 11.702], [1.937, 4.197, 11.701], [6.068, 4.198, 11.701], [8.014, 2.009, 11.869], [5.883, 2.009, 13.5], [2.115, 2.009, 13.501], [4.001, 0.091, 13.6], [4.002, 3.934, 13.602], [8.015, 8.021, 13.762], [8.015, 4.03, 13.763], [2.015, 6.022, 13.81], [5.986, 6.022, 13.812], [2.056, 3.952, 15.621], [2.056, 8.093, 15.62], [5.95, 3.95, 15.621], [5.95, 8.094, 15.619], [4.004, 6.025, 16.015], [4.003, 2.011, 16.139], [8.016, 6.024, 15.958], [8.017, 2.011, 15.924], [4.005, 4.03, 17.878], [4.005, -0.009, 17.878], [8.018, 4.02, 17.759], [8.018, 0.001, 17.757], [1.957, 6.022, 18.177], [1.941, 2.007, 18.204], [6.05, 6.022, 18.178], [6.067, 2.007, 18.204], [8.015, 6.027, 20.118], [8.016, 2.014, 20.137], [4.004, 6.027, 20.071], [4.003, 2.014, 20.077], [1.999, 0.001, 20.122], [2.0, 4.019, 20.122], [6.009, 0.001, 20.124], [6.009, 4.019, 20.123], [2.004, 6.024, 22.028], [2.005, 2.011, 22.034], [5.994, 6.023, 22.032], [5.993, 2.011, 22.037], [8.016, 0.006, 22.386], [8.017, 4.019, 22.386], [3.996, 0.006, 22.382], [3.996, 4.019, 22.383], [1.993, 0.001, 24.224], [1.994, 4.017, 24.225], [6.01, 0.003, 24.228], [6.01, 4.014, 24.229], [7.989, 6.022, 24.575], [7.994, 2.008, 24.58], [4.025, 6.022, 24.573], [4.021, 2.007, 24.578], [8.016, 0.004, 26.493], [8.015, 4.014, 26.493], [4.004, 0.003, 26.493], [4.005, 4.014, 26.491], [1.997, 6.027, 26.463], [1.997, 2.014, 26.48], [6.009, 6.026, 26.556], [6.01, 2.012, 26.56], [8.095, 6.021, 28.411], [8.082, 2.008, 28.432], [3.927, 6.019, 28.411], [3.94, 2.007, 28.431], [1.998, 0.002, 28.886], [1.998, 4.014, 28.887], [6.01, 0.012, 28.709], [6.011, 4.005, 28.709], [1.999, 6.022, 30.693], [2.0, 2.008, 30.674], [6.013, 6.02, 30.461], [6.012, 2.007, 30.575], [7.904, 7.997, 31.001], [7.904, 4.041, 31.002], [4.12, 7.996, 31.003], [4.12, 4.042, 31.004]]}, "structure_relaxed_in_r2scan": {"lattice_angstrom": [[8.027, 0.0, 0.0], [0.0, 8.027, 0.0], [2.001, -0.002, 46.652]], "species": ["Ga", "Ga", "Ga", "Ga", "Ga", "Ga", "Ga", "Ga", "Ga", "Hf", "Hf", "Hf", "Hf", "Ge", "Ge", "Ge", "Ge", "Ge", "Ge", "Ge", "Ge", "Ge", "Ge", "Ge", "Ge", "Ge", "Ge", "Ge", "Ge", "Ge", "Ge", "Ge", "Ge", "Ge", "Ge", "Ge", "Ge", "Ge", "Ge", "Ge", "Ge", "Ge", "Ge", "Ge", "Ge", "Ge", "Ge", "Ge", "Ge", "Ge", "Ge", "Ge", "Ge", "Ge", "Ge", "Ge", "Ge", "Ge", "Ge", "Ge", "Ge", "Ge", "Ge", "Ge", "Ge", "Ge", "Ge", "Ge", "Ge", "Ge", "Ge", "Ge", "Ge", "Ge", "Ge", "Ge", "Ge", "Hf", "Hf", "Hf", "Hf", "Ga", "Ga", "Ga", "Ga", "Ga", "Ga", "Ga", "Ga", "Ga", "Hf", "Hf", "Hf", "Hf", "Ga", "Ga", "Ga", "Ga", "Ga", "Ga", "Ga", "Ga", "Hf", "Hf", "Hf", "Hf", "Ga", "Ga", "Ga", "Ga", "Ga", "Ga", "Ga", "Ga", "Hf", "Hf", "Hf", "Hf", "Ga", "Ga", "Ga", "Ga", "Ga", "Ga", "Ga", "Ga", "Hf", "Hf", "Hf", "Hf", "Ga", "Ga", "Ga", "Ga", "Ga", "Ga", "Ga", "Ga", "Hf", "Hf", "Hf", "Hf", "Ga", "Ga", "Ga", "Ga", "Ga", "Ga", "Ga", "Ga", "Hf", "Hf", "Hf", "Hf"], "cartesian_positions_angstrom": [[8.027, 4.013, -13.873], [8.027, 8.033, -13.872], [1.998, 2.009, -13.798], [6.03, 2.009, -13.798], [2.019, 6.022, -13.702], [6.01, 6.023, -13.703], [4.014, 4.146, -13.613], [4.014, 7.9, -13.613], [4.015, 2.01, -11.914], [6.191, 3.965, -11.774], [1.836, 3.964, -11.775], [1.836, 0.053, -11.775], [6.19, 0.053, -11.774], [8.026, 6.023, -11.599], [8.027, 2.009, -11.508], [5.224, 6.02, -10.033], [2.791, 6.02, -10.024], [5.3, 2.006, -9.697], [2.726, 2.006, -9.698], [5.985, 7.924, -8.563], [2.041, 4.112, -8.559], [2.041, 7.928, -8.558], [5.985, 4.115, -8.563], [8.025, 8.009, -7.163], [8.025, 4.03, -7.163], [4.015, 4.038, -7.067], [4.015, 8.004, -7.066], [4.013, 6.021, -5.65], [4.013, 2.008, -5.684], [0.0, 6.02, -5.697], [-0.0, 2.007, -5.721], [6.02, 2.007, -4.257], [6.02, 6.02, -4.257], [2.007, 2.007, -4.257], [2.007, 6.02, -4.257], [6.02, 4.013, -2.838], [6.02, 8.027, -2.838], [2.007, 4.013, -2.838], [2.007, 8.027, -2.838], [0.0, 0.0, -1.419], [0.0, 4.013, -1.419], [4.013, 0.0, -1.419], [4.013, 4.013, -1.419], [0.0, 2.007, 0.0], [0.0, 6.02, 0.0], [4.013, 2.007, 0.0], [4.013, 6.02, 0.0], [2.007, 6.02, 1.419], [2.007, 2.007, 1.419], [6.02, 6.02, 1.419], [6.02, 2.007, 1.419], [2.007, 8.027, 2.838], [2.007, 4.013, 2.838], [6.02, 8.027, 2.838], [6.02, 4.013, 2.838], [4.013, 4.013, 4.257], [4.013, 0.0, 4.257], [8.027, 4.013, 4.257], [8.027, 0.0, 4.257], [4.013, 6.02, 5.694], [4.012, 2.006, 5.648], [8.026, 6.021, 5.719], [8.025, 2.006, 5.688], [5.991, 2.006, 7.07], [2.033, 2.006, 7.07], [2.024, 6.021, 7.157], [6.001, 6.021, 7.158], [2.109, 3.984, 8.562], [5.914, 3.984, 8.563], [5.913, 0.03, 8.567], [2.111, 0.029, 8.567], [8.025, 0.727, 9.684], [8.025, 3.293, 9.685], [4.011, 3.224, 10.029], [4.011, 0.803, 10.035], [8.023, 6.022, 11.49], [4.009, 6.022, 11.595], [1.949, 7.847, 11.754], [6.07, 7.846, 11.753], [1.949, 4.196, 11.756], [6.07, 4.197, 11.754], [8.022, 2.009, 11.895], [5.915, 2.009, 13.58], [2.101, 2.009, 13.584], [4.008, 0.02, 13.7], [4.009, 3.998, 13.701], [8.021, 8.016, 13.793], [8.021, 4.03, 13.793], [1.997, 6.022, 13.824], [6.018, 6.022, 13.823], [2.009, 3.979, 15.662], [2.009, 8.066, 15.662], [6.006, 3.978, 15.659], [6.006, 8.067, 15.659], [4.007, 6.023, 16.006], [4.007, 2.009, 16.051], [8.021, 6.022, 16.035], [8.022, 2.009, 16.006], [4.008, 4.009, 17.881], [4.008, 0.01, 17.881], [8.02, 4.016, 17.87], [8.02, 0.003, 17.869], [2.021, 6.022, 18.222], [1.994, 2.009, 18.238], [5.995, 6.022, 18.22], [6.022, 2.009, 18.233], [8.021, 6.023, 20.1], [8.022, 2.01, 20.13], [4.008, 6.024, 20.132], [4.007, 2.01, 20.124], [2.0, 0.002, 20.162], [2.0, 4.017, 20.162], [6.015, 0.003, 20.159], [6.015, 4.016, 20.16], [1.995, 6.023, 22.052], [2.0, 2.009, 22.063], [6.019, 6.023, 22.048], [6.013, 2.009, 22.058], [8.018, 0.004, 22.391], [8.018, 4.015, 22.39], [4.009, -0.0, 22.392], [4.009, 4.02, 22.392], [2.003, 0.001, 24.256], [2.002, 4.017, 24.256], [6.012, 0.005, 24.258], [6.012, 4.013, 24.258], [8.02, 6.022, 24.589], [8.025, 2.009, 24.594], [4.008, 6.022, 24.596], [4.002, 2.009, 24.596], [8.022, 0.004, 26.488], [8.022, 4.014, 26.488], [4.006, 0.004, 26.491], [4.006, 4.014, 26.492], [2.0, 6.023, 26.525], [2.001, 2.01, 26.542], [6.015, 6.023, 26.536], [6.014, 2.01, 26.526], [8.031, 6.022, 28.419], [8.013, 2.008, 28.435], [3.998, 6.022, 28.42], [4.015, 2.008, 28.436], [2.001, 0.003, 28.763], [2.001, 4.014, 28.764], [6.014, 0.002, 28.747], [6.014, 4.016, 28.747], [2.001, 6.021, 30.619], [2.002, 2.008, 30.609], [6.016, 6.021, 30.598], [6.015, 2.008, 30.67], [7.982, 8.009, 30.958], [7.981, 4.032, 30.958], [4.049, 8.008, 30.959], [4.05, 4.034, 30.959]]}}, {"contact_face": "(001)", "contact_strains_percent": [-0.4, -0.4], "area_angstrom2": 80.5, "formula": "Ga48Ge78Hf32", "electron_barrier_eV": 0.44, "hole_barrier_eV": 0.22, "interface_energy_J_per_m2": 0.8, "rough_electron_barriers_at_the_semiconductors_upper_and_lower_faces_from_the_field_in_its_middle_eV": [0.54, 0.33], "depth_of_the_deepest_atom_whose_bonding_differs_from_the_bulks_angstrom": 4.4, "k_mesh": [4, 4, 1], "largest_force_eV_per_angstrom": 0.064, "relaxation_settled": true, "thickest_mixed_layer_angstrom": 2.7, "contact_atoms": 80, "contact_atoms_over_3.6_angstrom_from_the_semiconductors": 52, "structure_from_the_learned_potential": {"lattice_angstrom": [[4.013, 8.027, 0.0], [-8.027, 4.013, 0.0], [-2.053, 4.049, 39.276]], "species": ["Hf", "Hf", "Hf", "Hf", "Hf", "Ga", "Ga", "Ga", "Ga", "Ga", "Ga", "Ga", "Ge", "Ga", "Ga", "Hf", "Hf", "Hf", "Hf", "Hf", "Ge", "Ge", "Ge", "Hf", "Ge", "Ge", "Ge", "Ge", "Ge", "Ge", "Ge", "Ge", "Ge", "Ge", "Ge", "Ge", "Ge", "Ge", "Ge", "Ge", "Ge", "Ge", "Ge", "Ge", "Ge", "Ge", "Ge", "Ge", "Ge", "Ge", "Ge", "Ge", "Ge", "Ge", "Ge", "Ge", "Ge", "Ge", "Ge", "Ge", "Ge", "Ge", "Ge", "Ge", "Ge", "Ge", "Ge", "Ge", "Ge", "Ge", "Ge", "Ge", "Ge", "Ge", "Ge", "Ge", "Ge", "Ge", "Ge", "Ge", "Ge", "Ge", "Ge", "Ge", "Ge", "Ge", "Ge", "Ge", "Ge", "Ge", "Ge", "Ge", "Ge", "Ge", "Hf", "Ge", "Ge", "Ge", "Hf", "Hf", "Hf", "Hf", "Hf", "Ga", "Ge", "Ga", "Ga", "Ga", "Ga", "Ga", "Ga", "Ga", "Ga", "Hf", "Hf", "Hf", "Hf", "Hf", "Ga", "Ga", "Ga", "Ga", "Ga", "Ga", "Ga", "Ga", "Ga", "Ga", "Hf", "Hf", "Hf", "Hf", "Hf", "Ga", "Ga", "Ga", "Ga", "Ga", "Ga", "Ga", "Ga", "Ga", "Ga", "Hf", "Hf", "Hf", "Hf", "Hf", "Ga", "Ga", "Ga", "Ga", "Ga", "Ga", "Ga", "Ga", "Ga", "Ga"], "cartesian_positions_angstrom": [[-3.373, 11.366, -15.322], [-4.12, 5.776, -15.305], [1.495, 4.988, -15.264], [-0.844, 8.185, -15.269], [-1.743, 2.513, -15.243], [-6.942, 6.147, -14.97], [-1.32, 5.41, -14.944], [-3.697, 8.552, -14.927], [-4.529, 2.948, -14.954], [1.917, 7.77, -14.786], [-5.736, 4.537, -13.225], [-4.954, 10.11, -13.205], [-0.11, 3.788, -13.156], [-2.556, 7.054, -13.047], [0.764, 9.266, -13.034], [-2.853, 4.201, -12.825], [-2.129, 9.82, -12.772], [-5.413, 7.261, -12.727], [0.16, 6.442, -12.509], [-0.353, 1.077, -12.5], [-4.052, 2.634, -11.01], [-4.089, 10.871, -10.971], [-3.952, 5.783, -10.967], [0.033, 3.897, -10.473], [-1.673, 6.089, -10.208], [-1.877, 1.858, -10.14], [-6.286, 5.875, -10.182], [1.8, 6.082, -10.103], [-2.063, 9.967, -9.862], [-6.017, 8.006, -8.562], [-1.893, 4.002, -8.551], [-1.94, 7.921, -8.548], [1.911, 8.003, -8.523], [-6.06, 4.026, -8.544], [-3.98, 8.005, -7.17], [-3.986, 4.044, -7.184], [3.957, 8.02, -7.126], [-0.014, 8.061, -7.053], [0.05, 4.011, -7.034], [0.002, 10.086, -5.686], [-4.009, 6.022, -5.704], [-4.016, 10.021, -5.708], [-0.001, 1.973, -5.668], [0.003, 6.048, -5.658], [2.007, 6.02, -4.257], [-2.007, 2.007, -4.257], [-2.007, 6.02, -4.257], [-2.007, 10.033, -4.257], [-6.02, 6.02, -4.257], [2.007, 8.027, -2.838], [-2.007, 4.013, -2.838], [-2.007, 8.027, -2.838], [-6.02, 4.013, -2.838], [-6.02, 8.027, -2.838], [-4.013, 8.027, -1.419], [0.0, 0.0, -1.419], [0.0, 4.013, -1.419], [0.0, 8.027, -1.419], [-4.013, 4.013, -1.419], [-4.013, 10.033, 0.0], [0.0, 2.007, 0.0], [0.0, 6.02, 0.0], [0.0, 10.033, 0.0], [-4.013, 6.02, 0.0], [-2.007, 6.02, 1.419], [-2.007, 10.033, 1.419], [-6.02, 6.02, 1.419], [2.007, 6.02, 1.419], [-2.007, 2.007, 1.419], [-2.007, 8.027, 2.838], [-6.02, 4.013, 2.838], [-6.02, 8.027, 2.838], [2.007, 8.027, 2.838], [-2.007, 4.013, 2.838], [0.0, 4.013, 4.257], [0.0, 8.027, 4.257], [-4.013, 4.013, 4.257], [-4.013, 8.027, 4.257], [0.0, 0.0, 4.257], [-0.052, 6.004, 5.741], [-0.041, 10.021, 5.652], [-3.948, 6.024, 5.66], [-4.024, 10.042, 5.692], [0.075, 2.017, 5.669], [-1.999, 2.072, 7.01], [1.984, 5.927, 7.172], [-2.01, 9.998, 7.123], [-5.883, 6.043, 7.141], [-2.067, 6.018, 7.24], [1.888, 8.067, 8.429], [-5.679, 3.962, 8.62], [-2.337, 3.961, 8.684], [-5.52, 8.003, 8.748], [-2.314, 8.052, 8.722], [0.064, 1.918, 8.925], [0.057, 4.62, 9.381], [-3.965, 11.236, 9.423], [-0.147, 8.966, 9.554], [-4.1, 3.62, 10.905], [-3.494, 9.192, 11.102], [-0.916, 6.351, 11.154], [2.195, 8.518, 11.241], [-6.405, 7.124, 11.303], [-1.246, 3.262, 11.365], [-3.711, 6.408, 11.384], [-6.908, 4.286, 11.499], [1.838, 5.825, 11.665], [-0.604, 9.018, 11.931], [-2.539, 4.933, 13.134], [-0.102, 1.788, 13.341], [-1.798, 10.633, 13.373], [0.67, 7.391, 13.502], [-5.022, 8.243, 13.51], [-5.29, 5.368, 13.727], [-2.244, 7.694, 13.757], [0.144, 4.582, 13.77], [-2.905, 2.263, 13.757], [3.512, 7.035, 13.779], [-6.976, 4.233, 15.673], [-1.357, 3.385, 15.721], [-3.782, 6.58, 15.706], [1.855, 5.781, 15.644], [-0.564, 8.997, 15.616], [-3.336, 9.413, 15.68], [2.241, 8.606, 15.686], [-4.176, 3.782, 15.692], [1.456, 2.983, 15.675], [-0.952, 6.202, 15.717], [3.451, 6.987, 17.589], [-2.992, 2.166, 17.601], [-5.384, 5.381, 17.618], [0.269, 4.594, 17.616], [-2.16, 7.814, 17.609], [-1.77, 10.612, 17.963], [-0.17, 1.784, 17.947], [-2.564, 4.987, 17.958], [-4.966, 8.19, 17.95], [0.642, 7.401, 17.944], [-3.381, 9.407, 19.799], [2.241, 8.619, 19.788], [-4.172, 3.784, 19.79], [1.46, 2.98, 19.802], [-0.954, 6.186, 19.791], [-6.996, 4.178, 20.145], [-1.357, 3.395, 20.141], [-3.74, 6.604, 20.151], [1.849, 5.812, 20.146], [-0.582, 8.981, 20.15], [-1.741, 10.628, 22.063], [-0.15, 1.782, 22.066], [-2.573, 4.995, 22.066], [-4.968, 8.206, 22.056], [0.646, 7.409, 22.07], [3.472, 7.01, 22.1], [-2.971, 2.172, 22.046], [-5.383, 5.419, 22.046], [0.242, 4.586, 22.08], [-2.179, 7.808, 22.134]]}, "structure_relaxed_in_r2scan": {"lattice_angstrom": [[4.013, 8.027, 0.0], [-8.027, 4.013, 0.0], [-1.922, 4.101, 39.325]], "species": ["Hf", "Hf", "Hf", "Hf", "Hf", "Ga", "Ga", "Ga", "Ga", "Ga", "Ga", "Ga", "Ge", "Ga", "Ga", "Hf", "Hf", "Hf", "Hf", "Hf", "Ge", "Ge", "Ge", "Hf", "Ge", "Ge", "Ge", "Ge", "Ge", "Ge", "Ge", "Ge", "Ge", "Ge", "Ge", "Ge", "Ge", "Ge", "Ge", "Ge", "Ge", "Ge", "Ge", "Ge", "Ge", "Ge", "Ge", "Ge", "Ge", "Ge", "Ge", "Ge", "Ge", "Ge", "Ge", "Ge", "Ge", "Ge", "Ge", "Ge", "Ge", "Ge", "Ge", "Ge", "Ge", "Ge", "Ge", "Ge", "Ge", "Ge", "Ge", "Ge", "Ge", "Ge", "Ge", "Ge", "Ge", "Ge", "Ge", "Ge", "Ge", "Ge", "Ge", "Ge", "Ge", "Ge", "Ge", "Ge", "Ge", "Ge", "Ge", "Ge", "Ge", "Ge", "Hf", "Ge", "Ge", "Ge", "Hf", "Hf", "Hf", "Hf", "Hf", "Ga", "Ge", "Ga", "Ga", "Ga", "Ga", "Ga", "Ga", "Ga", "Ga", "Hf", "Hf", "Hf", "Hf", "Hf", "Ga", "Ga", "Ga", "Ga", "Ga", "Ga", "Ga", "Ga", "Ga", "Ga", "Hf", "Hf", "Hf", "Hf", "Hf", "Ga", "Ga", "Ga", "Ga", "Ga", "Ga", "Ga", "Ga", "Ga", "Ga", "Hf", "Hf", "Hf", "Hf", "Hf", "Ga", "Ga", "Ga", "Ga", "Ga", "Ga", "Ga", "Ga", "Ga", "Ga"], "cartesian_positions_angstrom": [[-3.465, 11.316, -15.369], [-4.251, 5.739, -15.362], [1.357, 4.919, -15.277], [-1.0, 8.127, -15.323], [-1.842, 2.487, -15.286], [-7.054, 6.09, -14.96], [-1.445, 5.375, -14.927], [-3.825, 8.491, -14.918], [-4.655, 2.892, -14.996], [1.81, 7.705, -14.792], [-5.88, 4.49, -13.223], [-5.044, 10.059, -13.225], [-0.252, 3.734, -13.138], [-2.627, 7.002, -13.071], [0.619, 9.176, -13.123], [-3.068, 4.093, -12.917], [-2.22, 9.785, -12.808], [-5.51, 7.203, -12.721], [0.102, 6.368, -12.396], [-0.495, 1.037, -12.492], [-4.014, 2.472, -11.03], [-4.148, 10.791, -11.02], [-3.874, 5.812, -11.044], [0.008, 3.85, -10.447], [-1.669, 6.144, -10.129], [-1.865, 1.768, -10.059], [-6.236, 5.932, -10.15], [1.758, 6.071, -10.068], [-2.067, 9.944, -9.886], [-6.015, 8.014, -8.538], [-1.952, 3.99, -8.554], [-1.947, 7.95, -8.479], [1.926, 7.952, -8.453], [-6.05, 4.011, -8.574], [-3.993, 8.016, -7.126], [-4.015, 4.036, -7.164], [3.99, 8.018, -7.11], [-0.01, 8.075, -7.009], [0.019, 4.002, -7.067], [0.004, 10.089, -5.661], [-4.013, 6.019, -5.695], [-4.005, 10.029, -5.69], [0.0, 1.986, -5.672], [-0.001, 6.028, -5.665], [2.007, 6.02, -4.257], [-2.007, 2.007, -4.257], [-2.007, 6.02, -4.257], [-2.007, 10.033, -4.257], [-6.02, 6.02, -4.257], [2.007, 8.027, -2.838], [-2.007, 4.013, -2.838], [-2.007, 8.027, -2.838], [-6.02, 4.013, -2.838], [-6.02, 8.027, -2.838], [-4.013, 8.027, -1.419], [0.0, 0.0, -1.419], [0.0, 4.013, -1.419], [0.0, 8.027, -1.419], [-4.013, 4.013, -1.419], [-4.013, 10.033, 0.0], [0.0, 2.007, 0.0], [0.0, 6.02, 0.0], [0.0, 10.033, 0.0], [-4.013, 6.02, 0.0], [-2.007, 6.02, 1.419], [-2.007, 10.033, 1.419], [-6.02, 6.02, 1.419], [2.007, 6.02, 1.419], [-2.007, 2.007, 1.419], [-2.007, 8.027, 2.838], [-6.02, 4.013, 2.838], [-6.02, 8.027, 2.838], [2.007, 8.027, 2.838], [-2.007, 4.013, 2.838], [0.0, 4.013, 4.257], [0.0, 8.027, 4.257], [-4.013, 4.013, 4.257], [-4.013, 8.027, 4.257], [0.0, 0.0, 4.257], [-0.032, 6.008, 5.736], [-0.037, 10.02, 5.63], [-3.954, 6.021, 5.659], [-4.051, 10.041, 5.679], [0.064, 2.016, 5.667], [-2.007, 2.069, 6.994], [1.986, 5.902, 7.188], [-2.02, 10.017, 7.056], [-5.905, 6.045, 7.123], [-2.048, 6.023, 7.202], [1.928, 8.065, 8.409], [-5.683, 3.93, 8.574], [-2.298, 3.975, 8.631], [-5.507, 7.97, 8.774], [-2.281, 8.088, 8.645], [0.094, 1.918, 9.028], [0.051, 4.621, 9.442], [-3.913, 11.248, 9.489], [-0.092, 8.998, 9.514], [-4.063, 3.641, 10.824], [-3.517, 9.134, 11.059], [-0.939, 6.345, 11.203], [2.206, 8.549, 11.242], [-6.4, 7.152, 11.335], [-1.245, 3.302, 11.485], [-3.702, 6.4, 11.504], [-6.934, 4.339, 11.555], [1.841, 5.854, 11.685], [-0.586, 9.026, 11.87], [-2.525, 4.943, 13.295], [-0.127, 1.802, 13.388], [-1.792, 10.666, 13.263], [0.675, 7.399, 13.46], [-4.969, 8.243, 13.512], [-5.315, 5.391, 13.755], [-2.193, 7.756, 13.785], [0.234, 4.599, 13.828], [-2.93, 2.224, 13.778], [3.493, 7.022, 13.815], [-6.958, 4.218, 15.681], [-1.335, 3.37, 15.71], [-3.757, 6.579, 15.707], [1.869, 5.805, 15.709], [-0.543, 9.012, 15.673], [-3.334, 9.417, 15.719], [2.274, 8.626, 15.734], [-4.163, 3.794, 15.699], [1.453, 2.976, 15.726], [-0.96, 6.2, 15.732], [3.477, 7.005, 17.63], [-2.969, 2.198, 17.632], [-5.362, 5.395, 17.642], [0.259, 4.594, 17.64], [-2.154, 7.816, 17.636], [-1.754, 10.616, 17.973], [-0.151, 1.787, 17.952], [-2.551, 4.999, 17.975], [-4.959, 8.209, 17.962], [0.661, 7.41, 17.953], [-3.364, 9.418, 19.833], [2.263, 8.614, 19.824], [-4.16, 3.796, 19.827], [1.46, 2.998, 19.838], [-0.945, 6.202, 19.821], [-6.969, 4.2, 20.145], [-1.357, 3.392, 20.154], [-3.747, 6.606, 20.164], [1.858, 5.815, 20.156], [-0.554, 9.008, 20.161], [-1.732, 10.632, 22.085], [-0.144, 1.78, 22.051], [-2.582, 4.99, 22.08], [-4.965, 8.211, 22.058], [0.642, 7.414, 22.072], [3.486, 7.02, 22.086], [-2.959, 2.165, 22.095], [-5.373, 5.414, 22.097], [0.254, 4.589, 22.077], [-2.168, 7.824, 22.123]]}}], "notes_on_the_results": {"notes": ["the chemical potentials given are in the middle of the range that the two crystals allow; the search could add or remove atoms at those, as if from a reservoir, and the interface energy includes what that gained; had the two crystals been their only source, with pure elements left over, the same cells would give about 1.2 J/m², or less if those elements reacted in turn", "at electron barriers under 0.28 eV the Fermi level is inside r²SCAN's own conduction band, whose electrons may hold the barrier up", "in 1 of its 2 cells the two crystals have mixed, so the interface isn't abrupt: the barrier there is that of the mixed layer found, and not of the contact's own crystal and face, and the interface energy includes the heat of that reaction, as far as this thin cell and short search let it go"]}, "run_times": ["structure search with the learned potential PET-MAD, 2 runs (154 to 158 atoms): 700 to 1,337 s each on 16 vCPUs (AMD EPYC).", "r²SCAN relaxation in our DFT code, 2 runs (154 to 158 atoms): 358 to 514 s each on 16 vCPUs (AMD EPYC).", "r²SCAN single point in our DFT code (154 atoms): 470 s on 60 vCPUs (AMD EPYC).", "r²SCAN single point in our DFT code (158 atoms): 221 s on 60 vCPUs (AMD EPYC)."]}